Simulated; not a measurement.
{"material": "amorphous Hf₇₃Ba₂₇ oxynitride with 49% N", "family": "amorphous high-κ oxides", "design": {"base": "Hf", "second": "Ba", "second_percent": 27, "third": null, "third_percent": 0, "fourth": null, "fourth_percent": 0, "nitrogen": 49}, "nominal_atomic_percent": {"Ba": 11.3, "Hf": 30.55, "N": 28.49, "O": 29.66}, "method": "One cell of this glass, which learned potentials quenched from the melt and DFT then relaxed. One cell's values scatter about the glass's. Springs kept the hot anions from pairing. So fast a quench leaves more disorder than a real glass has, and the composition may really crystallise or unmix. VASP then calculated the cells in r²SCAN+rVV10 at one k-point, without spin. A cell counts as relaxed if no force is over 0.15 eV/Å. A learned potential proposes how the ions follow a strain or a field, and directions in which it slides are pinned. That can leave one cell's modulus a fifth too high. The moduli are Voigt's averages, an upper bound. Neighbours are counted within 1.32 times the cation's usual distance to its three nearest anions, and their means are over the cations. The mean bond length averages each kind of bond's median. The formation energy is from the elements' crystals and molecules, whose runs had their own cutoff and k-meshes, with no correction. The electrons' responses are plain r²SCAN's. The spectrum is of independent electrons on a finer mesh, with the empty bands raised by HSE06's shift. Tauc's line is fitted where α is 30,000 to 200,000 per cm, and no gap is given where it ends well below the cells' lowest transitions. The index is at 633 nm, from ε∞ in a finite field, with that spectrum's dispersion.", "check_against_measurements": {"summary": "Against measurements on dense films and bulk glasses of oxides and oxynitrides, this method's mean error, and its root-mean-square error in a change, were: density 1% low and 5% (45 cases); Young's modulus 18% low and 21% (29 cases); index 1% high and 3% (34 cases); dielectric constant κ 3% low and 37% (76 cases); Tauc gap 13% low and 23% (31 cases, and 1 with no value). Over amorphous materials of all sorts, they were 1% high and 2% for 50 bond lengths, and 1% high and 13% for 53 coordination numbers. No formation energy or thermal conductivity was compared.", "properties": {"density": {"bar": "met", "least_change_taken_as_resolved": "12%"}, "Young's modulus": {"bar": "missed, with an error in a change of 21% (23% among films), against a bar of 11% and 64% for predicting no change", "least_change_taken_as_resolved": "26%"}, "refractive index": {"bar": "missed, with an error in a change of 4.1% among films, against a bar of 3.5% and 19% for predicting no change", "least_change_taken_as_resolved": "7%"}, "dielectric constant κ": {"bar": "missed, with an error in a change of 37% (45% among films), against a bar of 15% and 90% for predicting no change", "least_change_taken_as_resolved": "57%"}, "Tauc gap": {"bar": "missed, with an error in a change of 23%, against a bar of 9% and 39% for predicting no change", "least_change_taken_as_resolved": "26%"}, "mean bond length": {"bar": "missed, with an error in a change of 2.7% among films, against a bar of 2% and 22% for predicting no change", "least_change_taken_as_resolved": "4%"}, "mean coordination number": {"bar": "missed, with an error in a change of 13% (15% among films), against a bar of 10% and 69% for predicting no change", "least_change_taken_as_resolved": "17%"}}}, "atoms_in_the_cell": {"Ba": 11, "Hf": 30, "N": 28, "O": 29}, "density_g_per_cm3": 8.251, "youngs_modulus_gpa": 111.168, "mean_coordination": 5.854, "mean_bond_length_angstrom": 2.326, "formation_energy_ev_per_atom": -2.575, "static_dielectric_constant": 22.171, "refractive_index": 2.325, "tauc_gap_ev": 2.829, "bulk_modulus_gpa": 97.48, "shear_modulus_gpa": 42.433, "electronic_dielectric_constant": 5.046, "hse06_gap_between_levels_at_gamma_ev": 2.998, "failures": [], "structure_from_the_learned_potential": {"cubic_cell_side_angstrom": 11.612, "positions_angstrom": {"Ba": [[3.361, 6.649, 1.07], [2.381, 8.771, 9.873], [3.59, 5.698, 7.808], [7.94, 0.199, 10.573], [3.011, 3.35, 2.931], [4.148, 0.693, 5.086], [4.173, 8.291, 5.389], [6.631, 6.824, 2.688], [10.002, 8.339, 9.142], [8.39, 10.635, 5.362], [10.19, 8.948, 1.684]], "Hf": [[10.058, 1.135, 2.631], [0.732, 5.456, 9.782], [9.646, 4.344, 3.531], [6.68, 3.27, 1.064], [0.711, 10.372, 4.003], [1.491, 11.101, 7.352], [1.314, 0.644, 1.508], [5.748, 9.051, 11.159], [9.959, 2.656, 0.083], [8.888, 4.629, 9.475], [0.265, 5.146, 6.785], [6.547, 8.283, 8.18], [7.283, 2.246, 3.897], [3.274, 9.842, 2.233], [0.621, 6.335, 3.987], [3.867, 3.765, 10.827], [5.218, 11.048, 8.4], [2.616, 2.161, 7.828], [5.971, 2.803, 7.762], [0.017, 2.149, 5.182], [3.755, 0.715, 11.312], [6.089, 0.366, 1.869], [6.12, 6.079, 10.476], [9.183, 7.206, 5.037], [0.944, 8.069, 6.41], [11.166, 2.62, 8.489], [11.334, 5.299, 1.172], [11.523, 11.552, 10.375], [8.886, 3.214, 6.372], [7.566, 5.842, 7.064]], "N": [[11.062, 0.915, 0.717], [1.933, 6.401, 5.63], [3.471, 0.098, 7.653], [2.597, 5.267, 10.484], [3.964, 0.096, 1.788], [1.637, 1.373, 6.147], [6.582, 7.379, 0.3], [1.282, 3.851, 8.099], [7.835, 6.356, 9.227], [8.113, 1.469, 1.691], [9.384, 2.306, 4.295], [0.545, 8.341, 4.011], [6.913, 2.407, 5.887], [5.083, 7.559, 9.534], [6.925, 9.702, 9.477], [11.529, 4.222, 4.869], [0.691, 6.828, 8.216], [8.298, 7.812, 6.774], [10.837, 4.163, 10.622], [0.595, 1.243, 3.35], [7.678, 3.865, 8.002], [8.522, 5.241, 5.273], [5.249, 4.657, 0.514], [10.179, 4.521, 7.853], [10.321, 1.827, 6.84], [1.272, 10.28, 1.966], [10.506, 3.5, 1.833], [10.348, 6.179, 2.754]], "O": [[1.421, 5.422, 2.278], [0.947, 1.103, 8.787], [3.803, 9.006, 0.41], [0.059, 6.736, 11.333], [4.151, 3.091, 6.896], [2.771, 10.341, 4.274], [8.385, 8.461, 3.749], [7.66, 4.103, 2.739], [10.21, 10.917, 3.46], [6.631, 0.244, 3.83], [3.624, 2.051, 9.703], [0.197, 10.133, 6.057], [10.161, 10.202, 10.853], [10.942, 6.818, 5.833], [2.419, 9.147, 7.22], [2.776, 2.411, 0.638], [0.469, 10.192, 8.912], [5.231, 4.247, 9.325], [6.622, 10.395, 0.851], [4.531, 10.789, 10.258], [5.677, 1.629, 0.148], [6.371, 1.022, 8.513], [5.569, 2.472, 2.733], [1.855, 11.56, 11.134], [10.142, 1.464, 9.874], [4.325, 8.221, 2.963], [5.735, 9.714, 6.942], [5.776, 6.508, 6.768], [8.101, 3.536, 11.123]]}}, "structure_relaxed_by_dft": {"cubic_cell_side_angstrom": 11.583, "positions_angstrom": {"Ba": [[3.375, 6.629, 1.101], [2.347, 8.751, 9.885], [3.564, 5.716, 7.798], [7.911, 0.202, 10.517], [3.027, 3.368, 2.946], [4.159, 0.701, 5.045], [4.147, 8.287, 5.375], [6.646, 6.797, 2.68], [9.96, 8.32, 9.157], [8.347, 10.562, 5.367], [10.173, 8.931, 1.667]], "Hf": [[10.039, 1.128, 2.631], [0.722, 5.458, 9.782], [9.619, 4.315, 3.531], [6.649, 3.26, 1.06], [0.708, 10.374, 3.987], [1.491, 11.076, 7.355], [1.338, 0.691, 1.492], [5.751, 9.014, 11.109], [9.885, 2.648, 0.111], [8.824, 4.627, 9.437], [0.25, 5.138, 6.784], [6.547, 8.25, 8.117], [7.242, 2.244, 3.901], [3.264, 9.807, 2.229], [0.654, 6.324, 3.996], [3.838, 3.743, 10.823], [5.218, 11.009, 8.352], [2.608, 2.178, 7.813], [5.933, 2.785, 7.735], [0.038, 2.134, 5.187], [3.76, 0.678, 11.259], [6.096, 0.349, 1.844], [6.088, 6.039, 10.43], [9.189, 7.183, 4.975], [0.947, 8.062, 6.393], [11.142, 2.623, 8.526], [11.292, 5.291, 1.18], [11.488, 11.537, 10.362], [8.877, 3.185, 6.373], [7.521, 5.824, 6.994]], "N": [[11.05, 0.939, 0.715], [1.951, 6.36, 5.63], [3.485, 0.12, 7.618], [2.576, 5.261, 10.509], [3.989, 0.07, 1.761], [1.648, 1.351, 6.135], [6.577, 7.338, 0.296], [1.273, 3.851, 8.111], [7.786, 6.347, 9.153], [8.117, 1.501, 1.624], [9.345, 2.276, 4.298], [0.582, 8.325, 4.037], [6.86, 2.409, 5.874], [5.068, 7.536, 9.501], [6.927, 9.682, 9.418], [11.489, 4.199, 4.884], [0.676, 6.823, 8.198], [8.276, 7.782, 6.714], [10.786, 4.146, 10.583], [0.611, 1.211, 3.351], [7.627, 3.86, 7.965], [8.511, 5.216, 5.24], [5.2, 4.651, 0.536], [10.131, 4.463, 7.812], [10.33, 1.819, 6.847], [1.272, 10.254, 1.949], [10.515, 3.483, 1.838], [10.315, 6.162, 2.78]], "O": [[1.408, 5.402, 2.27], [0.952, 1.102, 8.774], [3.813, 8.969, 0.408], [0.014, 6.736, 11.297], [4.115, 3.135, 6.88], [2.784, 10.331, 4.258], [8.386, 8.467, 3.711], [7.633, 4.082, 2.731], [10.198, 10.889, 3.472], [6.652, 0.237, 3.803], [3.622, 2.03, 9.679], [0.219, 10.115, 6.044], [10.115, 10.188, 10.84], [10.929, 6.805, 5.811], [2.421, 9.122, 7.237], [2.737, 2.363, 0.659], [0.433, 10.165, 8.896], [5.193, 4.254, 9.327], [6.646, 10.365, 0.814], [4.525, 10.728, 10.212], [5.658, 1.625, 0.14], [6.368, 1.011, 8.487], [5.535, 2.452, 2.729], [1.856, 11.515, 11.097], [10.101, 1.463, 9.876], [4.324, 8.179, 2.958], [5.756, 9.704, 6.876], [5.733, 6.517, 6.717], [8.035, 3.616, 11.101]]}}, "run_times": ["melt and quench on the learned potential PET-MAD-S 1.6 (with VASP's single points, to correct its pressure), 6 runs (98 to 100 atoms): 4,563 to 8,971 s each on 4 vCPUs (AMD EPYC, Intel Xeon).", "r²SCAN+rVV10 relaxation in VASP, 6 runs (98 to 100 atoms): 1,111 to 3,309 s each on 16 vCPUs (AMD EPYC, Intel Xeon).", "r²SCAN response to a field in VASP, 4 runs (98 atoms): 2,046 to 3,546 s each on 16 vCPUs (AMD EPYC, Intel Xeon).", "r²SCAN+rVV10 force constants in VASP, 4 runs (98 atoms): 801 to 1,395 s each on 16 vCPUs (AMD EPYC, Intel Xeon).", "r²SCAN+rVV10 elastic constants in VASP, 6 runs (98 to 100 atoms): 1,265 to 2,024 s each on 16 vCPUs (AMD EPYC, Intel Xeon).", "HSE06 levels in VASP, 4 runs (98 atoms): 347 to 418 s each on 16 vCPUs (AMD EPYC, Intel Xeon).", "r²SCAN optical spectrum in VASP, 4 runs (98 atoms): 745 to 1,287 s each on 16 vCPUs (AMD EPYC, Intel Xeon)."]}